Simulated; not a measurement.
{"formula": "CdPdF6", "space_group": "R-3", "property": "point defect", "of": {"defect": "interstitial Cd"}, "method": {"name": "HSE06 supercell at one k-point, with the atoms held where r²SCAN left them after a search in PBEsol, and corrected for its size", "program": "VASP 6.6.1, with our DFT code for the band gap and the permittivities, and pydefect 0.10.1 for the correction"}, "notes": ["Charges from +2 to 0 were calculated, in a supercell of 64 atoms whose images lie 10.2 Å apart. There, at one mean-value k-point, away from Γ, VASP relaxed nine defect structures with PBEsol, and then, with r²SCAN, the best at each charge that the defect held. A relaxation stops, often at its first step in the second functional, once it is predicted to gain under 4 meV more in the first or 8 meV in the second, and that gain is counted. One that runs out of steps may have up to 50 meV left. The size correction (after Kumagai and Oba) uses a static permittivity of 5.4 to 6.2 by axis.", "Each charge's spin was chosen at a k-point that splits degenerate levels, and in PBEsol unless another came close there, so a higher one may be the true one. Only its likeliest places were calculated, so a lower one may have been missed. Only the nearest neighbours are listed, so longer bonds may be left out.", "In such a compound of Pd, HSE06's gap may be too wide as well as too narrow, and the levels' depths err with it.", "The remaining notes are on the crystal's structure and ground state.", "In our tests on compounds of Rh, Ir, Pd, Pt or Au with oxygen or a halogen, the gap in r²SCAN was typically 30 to 50% narrower than HSE06's, which may itself be too wide."], "caution": "Some of these results are doubtful; see the notes after them.", "values": {"host_band_gap_eV": 4.08, "stable_charges": [2, 1, 0], "further_charges_may_be_stable": true, "transition_levels": [{"charges": "+2/+1", "above_valence_band_eV": 2.3, "below_conduction_band_eV": 1.78}, {"charges": "+1/0", "above_valence_band_eV": 3.42, "below_conduction_band_eV": 0.66}]}, "structure": {"cell": {"a": 5.085, "c": 14.476}, "sites": [["Cd", "3a", 0, 0, 0], ["Pd", "3b", 0, 0, 0.5], ["F", "18f", 0.0217, 0.3673, 0.0892]], "relaxed_in": "r²SCAN", "starting_structure": "a calculated one from the Materials Project"}, "ground_state": {"method": "r²SCAN", "program": "our DFT code", "energy_above_hull_meV_per_atom": 0, "magnetic_order": "none"}, "notes_on_the_results": {"notes": ["VASP then ran HSE06 on three of the defect's structures and on the perfect cell, with the atoms held. Those are the states that were stable in r²SCAN or might become so, and the hybrid hasn't tested any other charge. The valence-band top is the perfect cell's highest level, moved by r²SCAN's step from its k-point to the true top, and the gap of 4.1 eV is HSE06's by our DFT code.", "As the Fermi level rises through the gap, the defect's charge goes from +2 to +1, then 0. (+2/+1) lies 2.30 eV above the valence-band top and 1.78 eV below the conduction-band bottom. (+1/0) lies 3.42 eV above the valence-band top and 0.66 eV below the conduction-band bottom. No negative state was found to be stable in the gap.", "Counting from the valence-band top, the study from r²SCAN's energies, in the same gap, has (+2/+1) at 2.42 eV; (+1/0) at 3.73 eV.", "At a charge of +2, it has 6 F at 2.15 to 2.41 Å. At a charge of +1, with one unpaired electron and 71% of the atoms' spin on one Pd, it has 6 F at 2.17 to 2.36 Å. At a charge of 0, with two unpaired electrons and 66% of the atoms' spin on two Pd, it has 6 F at 2.15 to 2.37 Å.", "At a charge of 0, HSE06 leaves a force of 1.5 eV/Å, net of any in the perfect cell, on an atom, so that state might gain up to some tenths of an eV by relaxing.", "This method has missed carriers that trap themselves on low-spin Co in its oxides, so it may miss one on Pd here, and a level near a band edge may in truth be deeper. No run was made at a negative charge, since the search stops where PBEsol shows no level of the defect's own for more electrons, so such a state isn't ruled out."], "on_the_method": {"known_error": "This sort of defect wasn't checked systematically, but donors' levels deeper than 0.1 eV were 0.3 eV from measured ones on average, and anion vacancies' 0.5 eV."}}, "run_times": {"this_property": ["Our DFT code, r²SCAN single point (8 atoms, 98 k-points): 5 s on 4 vCPUs (Intel Xeon).", "Our DFT code, HSE06 single point with band energies (8 atoms, 98 k-points, bands at 1 k-point): 40 s on 16 vCPUs (Intel Xeon).", "Our DFT code, r²SCAN single point with band energies (8 atoms, 196 k-points, bands at 4 k-points): 10 s on 4 vCPUs (Intel Xeon).", "Our DFT code, r²SCAN DFPT Γ-point phonons, permittivity and Born charges with their ground state (8 atoms, 162 k-points, further k-points of its own for the field's response): 20 s on 16 vCPUs (Intel Xeon).", "pydefect, finite-size charge corrections, 9 runs: 1 to 4 s each on 4 vCPUs, summing to 23 s.", "Its runs, timed or not, include those on the perfect crystal, and the semilocal search for the defect's structures."]}}